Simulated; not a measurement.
{"formula": "NbPt12Ga3", "space_group": "P4/mmm", "property": "electric field gradients and quadrupole couplings", "method": {"name": "r²SCAN", "program": "dft", "known_error": "These runs use's own PAW data, which differ from the ground state's."}, "notes": ["The gradients are for atoms at rest. Vzz is the tensor's principal value of largest size. A coupling is the size of eQVzz/h, for the isotope's tabulated quadrupole moment Q (Stone, IAEA, INDC(NDS)-0833, 2021). A site's number counts its element's sites in the structure's order.", "Spin–orbit coupling is left out, which can move the gradients at and beside Pt. In our tests it moved some heavy elements' by next to nothing, and Bi's in Bi₂Se₃ by over half."], "caution": "Some of these results are doubtful; see the notes after them.", "structure": {"cell": {"a": 3.933, "c": 15.664}, "sites": [["Nb", "1a", 0, 0, 0], ["Pt", "1c", 0.5, 0.5, 0], ["Pt", "1d", 0.5, 0.5, 0.5], ["Pt", "2h", 0.5, 0.5, 0.2497], ["Pt", "4i", 0, 0.5, 0.1241], ["Pt", "4i", 0, 0.5, 0.376], ["Ga", "1b", 0, 0, 0.5], ["Ga", "2g", 0, 0, 0.2589]], "relaxed_in": "r²SCAN", "starting_structure": "a calculated one from the Alexandria database"}, "values": {"sites": {"Nb": {"Vzz_1e21_V_per_m2": 1.15, "asymmetry": 0.0, "isotope": "93Nb", "quadrupole_coupling_size_MHz": 8.9, "highest_NQR_line_MHz": 1.48}, "Pt1": {"Vzz_1e21_V_per_m2": -5.53, "asymmetry": 0.0, "Vzz_axis": "along c"}, "Pt2": {"Vzz_1e21_V_per_m2": -12.2, "asymmetry": 0.0, "Vzz_axis": "along c"}, "Pt3": {"Vzz_1e21_V_per_m2": -13.8, "asymmetry": 0.0, "Vzz_axis": "along c"}, "Pt4": {"Vzz_1e21_V_per_m2": -11.8, "asymmetry": 0.1, "Vzz_axis": "at right angles to c"}, "Pt5": {"Vzz_1e21_V_per_m2": -13.8, "asymmetry": 0.03, "Vzz_axis": "at right angles to c"}, "Ga1": {"Vzz_1e21_V_per_m2": 0.06, "asymmetry": 0.0, "isotope": "69Ga", "quadrupole_coupling_size_MHz": 0.228, "highest_NQR_line_MHz": 0.114}, "Ga2": {"Vzz_1e21_V_per_m2": 0.55, "asymmetry": 0.0, "isotope": "69Ga", "quadrupole_coupling_size_MHz": 2.26, "highest_NQR_line_MHz": 1.13}}}, "ground_state": {"method": "r²SCAN", "program": "dft", "energy_above_hull_meV_per_atom": 2, "magnetic_order": "none"}, "notes_on_the_results": {"notes": ["By Löwdin's projections in the DFT code, Pt2's d orbitals hold 8.95 electrons, and dxy + dx²−y² − (dxz + dyz)/2 − dz² is +0.06, with z along the axis of Vzz; Pt3's d orbitals hold 8.99 electrons, and dxy + dx²−y² − (dxz + dyz)/2 − dz² is +0.05, with z along the axis of Vzz; Pt5's d orbitals hold 8.97 electrons, and dxy + dx²−y² − (dxz + dyz)/2 − dz² is +0.04, with z along the axis of Vzz. These counts move charge from anions to cations, so they compare only between sites with like neighbours, and to about 0.03 electron. A positive imbalance makes Vzz more positive, but uneven p orbitals, which aren't counted, often outweigh it.", "The gradient at Pt1, Pt2, Pt3, Pt4 and Pt5 is what is left of large parts that cancel.", "At Nb, Ga1 and Ga2, a coarser mesh of k-points may change the gradient by up to a quarter, or by 0.04 × 10²¹ V/m² where it is small.", "We haven't compared a gradient at Pt1, Pt2, Pt3, Pt4 and Pt5 with measurement, so the known error doesn't cover it."]}, "run_times": {"this_property": ["r²SCAN single point with electric field gradients (16 atoms, 768 k-points): 76 s on 4 vCPUs (Intel Xeon).", "r²SCAN single point with electric field gradients on a coarser k-mesh as a check (16 atoms, 392 k-points): 43 s on 4 vCPUs (Intel Xeon).", "r²SCAN single point (16 atoms, 864 k-points): 44 s on 16 vCPUs (AMD EPYC).", "Together these used 20 vCPU-minutes."]}}